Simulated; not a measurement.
{"material": "amorphous Si₆₂B₃₁Al₇ oxide", "family": "silicate glasses and oxynitrides", "design": {"base": "Si", "second": "B", "second_percent": 31, "third": "Al", "third_percent": 7, "fourth": null, "fourth_percent": 0, "nitrogen": 0}, "nominal_atomic_percent": {"Al": 2.49, "B": 11.03, "O": 64.41, "Si": 22.06}, "method": "One cell of this glass, which learned potentials quenched from the melt and DFT then relaxed. One cell's values scatter about the glass's. Springs kept the hot anions from pairing. So fast a quench leaves more disorder than a real glass has, and the composition may really crystallise or unmix. VASP then calculated the cells in r²SCAN+rVV10 at one k-point, without spin. A learned potential proposes how the ions follow a strain or a field, and directions in which it slides are pinned. That can leave one cell's modulus a fifth too high. The moduli are Voigt's averages, an upper bound. Neighbours are counted within 1.32 times the cation's usual distance to its three nearest anions, and their means are over the cations. The mean bond length averages each kind of bond's median. The formation energy is from the elements' crystals and molecules, with no correction. The electrons' responses are plain r²SCAN's. The spectrum is of independent electrons on a finer mesh, with the empty bands raised by HSE06's shift. Tauc's line is fitted where α is 30,000 to 200,000 per cm, and no gap is given where it ends well below the cells' lowest transitions. The index is at 633 nm, from ε∞ in a finite field, with that spectrum's dispersion.", "check_against_measurements": {"summary": "Against measurements on dense films and bulk glasses of oxides and oxynitrides, this method's mean error, and its root-mean-square error in a change, were: density 1% low and 5% (45 cases); Young's modulus 18% low and 21% (29 cases); index 1% high and 3% (34 cases); dielectric constant κ 3% low and 37% (76 cases); Tauc gap 13% low and 23% (31 cases, and 1 with no value). Over amorphous materials of all sorts, they were 1% high and 2% for 50 bond lengths, and 1% high and 13% for 53 coordination numbers. No formation energy or thermal conductivity was compared.", "properties": {"density": {"bar": "met", "least_change_taken_as_resolved": "12%"}, "Young's modulus": {"bar": "missed, with an error in a change of 21% (23% among films), against a bar of 11% and 64% for predicting no change", "least_change_taken_as_resolved": "26%"}, "refractive index": {"bar": "missed, with an error in a change of 4.1% among films, against a bar of 3.5% and 19% for predicting no change", "least_change_taken_as_resolved": "7%"}, "dielectric constant κ": {"bar": "missed, with an error in a change of 37% (45% among films), against a bar of 15% and 90% for predicting no change", "least_change_taken_as_resolved": "57%"}, "Tauc gap": {"bar": "missed, with an error in a change of 23%, against a bar of 9% and 39% for predicting no change", "least_change_taken_as_resolved": "26%"}, "mean bond length": {"bar": "missed, with an error in a change of 2.7% among films, against a bar of 2% and 22% for predicting no change", "least_change_taken_as_resolved": "4%"}, "mean coordination number": {"bar": "missed, with an error in a change of 13% (15% among films), against a bar of 10% and 69% for predicting no change", "least_change_taken_as_resolved": "17%"}}}, "atoms_in_the_cell": {"Al": 2, "B": 10, "O": 62, "Si": 22}, "density_g_per_cm3": 2.254, "youngs_modulus_gpa": 58.947, "mean_coordination": 3.706, "mean_bond_length_angstrom": 1.559, "formation_energy_ev_per_atom": -2.858, "static_dielectric_constant": 4.021, "refractive_index": 1.491, "tauc_gap_ev": 7.811, "bulk_modulus_gpa": 37.523, "shear_modulus_gpa": 23.804, "electronic_dielectric_constant": 2.2, "hse06_gap_between_levels_at_gamma_ev": 6.975, "failures": [], "structure_from_the_learned_potential": {"cubic_cell_side_angstrom": 10.947, "positions_angstrom": {"Al": [[0.737, 8.857, 5.775], [2.895, 2.979, 3.572]], "B": [[2.114, 5.013, 7.093], [10.253, 7.315, 3.747], [6.692, 6.976, 1.763], [8.426, 8.201, 9.057], [10.289, 7.642, 7.746], [0.973, 2.727, 6.897], [6.51, 0.542, 3.263], [2.868, 9.898, 1.975], [5.831, 9.99, 10.698], [1.694, 0.974, 2.811]], "O": [[6.113, 1.204, 2.131], [5.526, 7.014, 2.487], [4.553, 2.923, 3.301], [6.243, 10.182, 6.561], [6.77, 2.206, 9.675], [3.235, 7.029, 1.179], [4.178, 2.576, 9.907], [7.739, 7.263, 9.752], [1.379, 10.406, 5.766], [5.211, 0.202, 10.343], [6.66, 1.217, 4.454], [8.264, 2.894, 7.617], [9.345, 2.389, 9.819], [2.933, 4.096, 0.667], [0.735, 2.772, 10.781], [3.951, 9.19, 2.458], [3.219, 7.085, 3.843], [8.356, 8.783, 5.928], [7.168, 3.377, 3.083], [7.645, 7.945, 1.955], [9.14, 6.8, 4.371], [6.599, 3.703, 5.587], [2.154, 1.469, 4.243], [0.146, 8.18, 4.357], [4.529, 7.178, 8.336], [2.457, 4.525, 4.086], [10.495, 6.952, 2.466], [2.091, 1.936, 6.732], [0.506, 8.113, 7.272], [0.81, 7.054, 0.176], [5.541, 3.562, 0.959], [9.497, 6.743, 7.029], [1.92, 9.285, 1.192], [5.255, 8.812, 10.296], [1.099, 4.088, 6.97], [8.681, 0.336, 6.871], [2.946, 4.965, 8.171], [6.937, 5.969, 0.884], [5.128, 1.184, 7.907], [5.556, 4.925, 7.575], [1.757, 2.464, 2.254], [0.443, 0.359, 2.821], [4.07, 9.708, 8.026], [6.853, 10.172, 3.173], [2.316, 6.005, 6.149], [2.706, 8.299, 9.824], [7.824, 4.602, 9.678], [7.114, 6.331, 5.939], [4.72, 5.181, 10.039], [9.792, 8.122, 8.924], [7.757, 9.244, 8.445], [9.171, 10.082, 2.0], [0.581, 4.762, 1.544], [10.735, 0.283, 0.108], [10.706, 2.098, 6.928], [6.975, 9.999, 0.486], [9.504, 5.811, 0.26], [9.658, 1.854, 1.505], [2.774, 0.262, 2.282], [3.883, 0.213, 5.84], [8.821, 2.41, 5.139], [4.73, 5.49, 5.166]], "Si": [[7.333, 2.714, 4.561], [2.151, 7.912, 0.34], [8.017, 5.908, 10.615], [8.027, 3.075, 9.202], [4.843, 10.777, 7.08], [7.637, 9.555, 1.894], [1.478, 3.539, 1.032], [10.807, 6.152, 1.128], [4.144, 8.53, 9.127], [8.497, 7.148, 5.812], [5.818, 2.805, 2.342], [9.126, 1.909, 6.658], [10.334, 1.88, 10.938], [3.183, 5.76, 4.783], [4.423, 5.584, 8.511], [4.012, 7.557, 2.501], [7.785, 9.918, 6.949], [6.028, 5.128, 6.041], [4.343, 3.862, 10.877], [2.353, 0.706, 5.698], [5.329, 1.54, 9.461], [10.236, 0.297, 1.7]]}}, "structure_relaxed_by_dft": {"cubic_cell_side_angstrom": 10.929, "positions_angstrom": {"Al": [[0.769, 8.823, 5.782], [2.876, 2.986, 3.57]], "B": [[2.104, 5.021, 7.095], [10.251, 7.299, 3.746], [6.678, 6.944, 1.774], [8.39, 8.205, 9.054], [10.272, 7.631, 7.756], [0.973, 2.728, 6.894], [6.48, 0.522, 3.271], [2.878, 9.893, 1.956], [5.824, 9.978, 10.683], [1.7, 0.976, 2.8]], "O": [[6.074, 1.187, 2.14], [5.511, 6.984, 2.495], [4.536, 2.939, 3.304], [6.233, 10.16, 6.523], [6.754, 2.211, 9.645], [3.227, 7.019, 1.18], [4.161, 2.582, 9.872], [7.702, 7.258, 9.74], [1.379, 10.385, 5.759], [5.211, 0.213, 10.326], [6.646, 1.211, 4.455], [8.253, 2.903, 7.588], [9.322, 2.377, 9.795], [2.92, 4.1, 0.658], [0.735, 2.755, 10.756], [3.956, 9.179, 2.446], [3.213, 7.089, 3.85], [8.352, 8.762, 5.932], [7.161, 3.354, 3.063], [7.631, 7.917, 1.958], [9.128, 6.789, 4.363], [6.589, 3.693, 5.564], [2.149, 1.468, 4.232], [0.172, 8.144, 4.374], [4.55, 7.168, 8.301], [2.439, 4.53, 4.089], [10.49, 6.953, 2.458], [2.097, 1.94, 6.721], [0.515, 8.096, 7.283], [0.809, 7.036, 0.164], [5.522, 3.539, 0.954], [9.479, 6.727, 7.037], [1.931, 9.281, 1.167], [5.241, 8.803, 10.277], [1.098, 4.089, 6.975], [8.663, 0.344, 6.862], [2.944, 4.979, 8.168], [6.919, 5.938, 0.891], [5.127, 1.183, 7.878], [5.556, 4.892, 7.572], [1.751, 2.466, 2.249], [0.454, 0.346, 2.809], [4.068, 9.695, 8.001], [6.83, 10.133, 3.182], [2.3, 6.02, 6.149], [2.708, 8.267, 9.789], [7.81, 4.602, 9.647], [7.101, 6.313, 5.93], [4.722, 5.186, 10.031], [9.757, 8.124, 8.923], [7.726, 9.251, 8.439], [9.153, 10.059, 2.013], [0.564, 4.75, 1.536], [10.712, 0.265, 0.098], [10.692, 2.092, 6.923], [6.966, 9.978, 0.496], [9.478, 5.818, 0.256], [9.647, 1.842, 1.502], [2.788, 0.279, 2.264], [3.881, 0.214, 5.809], [8.821, 2.406, 5.114], [4.71, 5.478, 5.176]], "Si": [[7.329, 2.703, 4.547], [2.149, 7.897, 0.326], [7.989, 5.9, 10.594], [8.012, 3.076, 9.172], [4.84, 10.759, 7.048], [7.622, 9.525, 1.902], [1.469, 3.535, 1.023], [10.783, 6.145, 1.123], [4.145, 8.512, 9.096], [8.489, 7.126, 5.81], [5.796, 2.793, 2.341], [9.118, 1.91, 6.639], [10.313, 1.864, 10.909], [3.168, 5.765, 4.788], [4.431, 5.576, 8.499], [4.007, 7.546, 2.504], [7.77, 9.907, 6.934], [6.018, 5.111, 6.035], [4.331, 3.86, 10.853], [2.349, 0.707, 5.687], [5.315, 1.543, 9.434], [10.222, 0.281, 1.696]]}}, "run_times": ["melt and quench on the learned potential PET-MAD-S 1.6 (with VASP's single points, to correct its pressure), 6 runs (96 to 104 atoms): 6,424 to 7,349 s each on 4 vCPUs (AMD EPYC).", "r²SCAN+rVV10 relaxation in VASP, 6 runs (96 to 104 atoms): 205 to 749 s each on 16 vCPUs (AMD EPYC, Intel Xeon).", "r²SCAN response to a field in VASP, 4 runs (96 to 104 atoms): 765 to 1,989 s each on 16 vCPUs (AMD EPYC, Intel Xeon).", "r²SCAN response to a field in VASP (again, by damped steps, as the Born charges had missed their sum rule), 3 runs (96 to 104 atoms): 1,339 to 2,647 s each on 16 vCPUs (AMD EPYC).", "r²SCAN+rVV10 force constants in VASP, 4 runs (96 to 104 atoms): 417 to 549 s each on 16 vCPUs (AMD EPYC, Intel Xeon).", "r²SCAN+rVV10 elastic constants in VASP, 6 runs (96 to 104 atoms): 578 to 1,846 s each on 16 vCPUs (AMD EPYC, Intel Xeon).", "HSE06 levels in VASP, 4 runs (96 to 104 atoms): 119 to 214 s each on 16 vCPUs (AMD EPYC, Intel Xeon).", "r²SCAN optical spectrum in VASP, 4 runs (96 to 104 atoms): 391 to 707 s each on 16 vCPUs (AMD EPYC, Intel Xeon)."]}